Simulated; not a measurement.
{"material": "amorphous Si₀.₆Ge₀.₄O₂ on monolayer MoSe₂", "family": "amorphous insulators on monolayer channels", "design": {"channel": "MoSe2", "host": "Si", "guest": "Ge", "share": 0.4, "nitrogen": 0}, "what": "one periodic stack of amorphous Si₀.₆Ge₀.₄O₂ and monolayer MoSe₂, with two interfaces", "formula": "Mo12Ge18H8O94Se24Si27", "method": "A stack is periodic, with one perfect trigonal prismatic sheet of 12 formula units between the two faces of a film of the insulator. The film was melted and quenched alone by the learned potential PET-MAD, with every mass set to 25 u, and four hydrogens on each face, which extra anions balance (two H₂O in an oxide). Restraints kept it within 21 Å, the anions apart, and each hydrogen on an anion near its face. That potential, with D3's dispersion, laid the sheet on the film and set the stack's height. Then r²SCAN+rVV10 relaxed its atoms for up to about eight steps at Γ, and r²SCAN at one other k-point lined up the sheet and the film's middle by the potentials at their atoms. The insulator's edges are medians over 6 cells of the glass alone, which PET-MAD quenched and r²SCAN relaxed. They are from PBE0 with 1/ε∞ of exact exchange, in one snapshot of PET-MAD's zero-point and 300 K vibrations. The sheet is cut from the 2H crystal, as r²SCAN+rVV10 relaxes that. Its edges are the free sheet's in HSE06, each moved as spin–orbit coupling moves r²SCAN's. The code is our DFT code, but for the crystal, the spin–orbit shifts and the glass's ε∞, which are VASP's. VASP is version 6.6.1, in our patched build r9 for the channel, and its unpatched build for the permittivity. Stacks and cells of the glass are tested by their structures, with limits of our own, and those that fail are left out of the means. A stack fails if its film flew apart in the melt, if its film is polarised, if it holds a molecule of N₂, or if it partly crystallised. A cell of the glass fails for either of the last two reasons, and also counts as partly crystallised if neighbouring cations' bond-order vectors q₆ overlap by over 0.5 on average. One with a bond between two anions is also run in r²SCAN on 2×2×2 k-points, and fails unless it has a gap of at least 0.5 eV there. Any that fail several tests are counted under only one. The method's own check against measurements was made without these tests. A film counts as polarised if its ions' formal charges, such as −2 for O, add up to a dipole of over 15 e Å, or if its potential varies by over 1 eV with depth. That potential is r²SCAN's at the atoms, less the bulk glass's, averaged over each of six layers 3 Å deep, and without the part that the two surfaces share in the median of this design's films.", "check_against_measurements": {"summary": "This method failed its check, against 20 barriers for holes by photoemission on MoS₂ and WS₂ of one or more layers. A change of insulator was 1.31 eV off (root mean square), where 0.5 was allowed and predicting no change gives 1.28. The values were 1.0 eV off, and the worst, one each of TiO₂ and ZnO, 2.5 eV. Three changes of channel on silica were 0.95 eV off, against 0.57. Six conduction edges by internal photoemission were from 0.4 eV too low to 1.4 eV too high. These figures are from before hydrogen was tethered to the anions in the melt. The channel's gap, which the barrier for electrons subtracts, is unchecked, as are the density, the permittivity and the bonds.", "properties": {}}, "caveats": ["A stack has a gap if r²SCAN gives it over 0.3 eV at its one k-point. The others are averaged in, and the mean is unsound if they are the majority.", "By our own rule, a cell is partly crystallised if its cations' strongest Bragg peak is over half a perfect crystal's. Glassy ones have 0.15 to 0.4 of it, and some lie between.", "The hybrid's gaps of these glasses can miss those of real films by about 2 eV either way. Silica's is 9.9 eV against a measured 8.9 (Afanas'ev and Stesmans, 2000).", "The quick quench leaves defects in some films, such as molecules of water, or silicon with under four anions."], "caution": "Some of these results are doubtful; see the notes after them.", "this_stack": {"electron_barrier_ev": 1.429, "hole_barrier_ev": 5.314, "r2scan_gap_at_one_k_point_ev": 2.004}, "mean_of_all_stacks": {"electron_barrier_ev": 1.373, "hole_barrier_ev": 5.37, "percent_with_a_gap": 100.0}, "stacks_in_the_mean": "5 of 16", "partly_crystallised": false, "strongest_bragg_peak_of_the_cations": 0.205, "closest_pair_across_without_hydrogen": {"atoms": "Se–O", "angstrom": 3.11}, "hydrogens_on_no_anion": 0, "oxygens_with_two_or_more_hydrogens": 0, "silicons_with_under_four_anions": 0, "quench_ps": 14.1, "structure_from_learned_potential": {"lattice_angstrom": [[11.46, 0.0, 0.0], [-5.73, 9.924, 0.0], [0.0, 0.0, 27.612]], "sites_fractional": [["Mo", 0.1891, 0.6968, 0.0681], ["Se", 0.8557, 0.3637, 0.0089], ["Se", 0.8562, 0.3641, 0.1285], ["Mo", 0.3559, 0.0306, 0.0682], ["Se", 0.0221, 0.6961, 0.0081], ["Se", 0.0221, 0.699, 0.1269], ["Mo", 0.1893, 0.197, 0.0678], ["Se", 0.854, 0.863, 0.0078], ["Se", 0.8563, 0.8641, 0.1279], ["Mo", 0.3557, 0.5311, 0.0688], ["Se", 0.0215, 0.1969, 0.0084], ["Se", 0.0236, 0.1976, 0.1275], ["Mo", 0.5221, 0.8634, 0.0685], ["Se", 0.1896, 0.5302, 0.0083], ["Se", 0.1888, 0.531, 0.1286], ["Mo", 0.5228, 0.3628, 0.069], ["Se", 0.19, 0.031, 0.0077], ["Se", 0.1881, 0.0299, 0.1276], ["Mo", 0.6884, 0.6968, 0.0684], ["Se", 0.3583, 0.3654, 0.0093], ["Se", 0.3549, 0.363, 0.1284], ["Mo", 0.8556, 0.0302, 0.0682], ["Se", 0.5218, 0.6971, 0.0087], ["Se", 0.5225, 0.6976, 0.1286], ["Mo", 0.6889, 0.1968, 0.0688], ["Se", 0.3559, 0.8638, 0.0083], ["Se", 0.3549, 0.8634, 0.1282], ["Mo", 0.8555, 0.5303, 0.0684], ["Se", 0.5233, 0.1973, 0.0086], ["Se", 0.5218, 0.1957, 0.1288], ["Mo", 0.0221, 0.8643, 0.0672], ["Se", 0.6881, 0.5292, 0.009], ["Se", 0.6891, 0.5309, 0.1288], ["Mo", 0.0233, 0.3644, 0.0684], ["Se", 0.6887, 0.0306, 0.0084], ["Se", 0.6892, 0.0298, 0.1282], ["O", 0.8972, 0.781, 0.479], ["O", 0.6423, 0.6616, 0.9058], ["O", 0.3091, 0.217, 0.5422], ["O", 0.3142, 0.8313, 0.4018], ["Ge", 0.2291, 0.6372, 0.5671], ["Si", 0.0391, 0.7011, 0.2831], ["Si", 0.2497, 0.2464, 0.3152], ["O", 0.0103, 0.3407, 0.4769], ["Si", 0.6899, 0.58, 0.7656], ["O", 0.5463, 0.7205, 0.6926], ["O", 0.6131, 0.3583, 0.3742], ["Ge", 0.4338, 0.9229, 0.5456], ["Ge", 0.9416, 0.2661, 0.7076], ["O", 0.0393, 0.603, 0.3249], ["O", 0.7545, 0.5265, 0.4549], ["O", 0.376, 0.0292, 0.5669], ["Ge", 0.8551, 0.7975, 0.6804], ["O", 0.1321, 0.1958, 0.4669], ["O", 0.5996, 0.2383, 0.6893], ["Si", 0.9684, 0.2122, 0.3399], ["O", 0.6849, 0.9301, 0.7536], ["Si", 0.1471, 0.9665, 0.3265], ["O", 0.533, 0.526, 0.7555], ["O", 0.0893, 0.8747, 0.7901], ["O", 0.2, 0.5662, 0.7042], ["O", 0.3481, 0.5864, 0.5601], ["O", 0.4281, 0.2342, 0.6243], ["Si", 0.7839, 0.0768, 0.2585], ["O", 0.987, 0.3566, 0.3255], ["O", 0.8751, 0.7069, 0.3835], ["Ge", 0.2674, 0.9423, 0.4272], ["O", 0.8573, 0.627, 0.9014], ["O", 0.7604, 0.114, 0.823], ["O", 0.6803, 0.2439, 0.4529], ["O", 0.5034, 0.6532, 0.2613], ["O", 0.2774, 0.4049, 0.7506], ["O", 0.0154, 0.7203, 0.5592], ["O", 0.1633, 0.1467, 0.814], ["O", 0.7774, 0.2577, 0.8985], ["Ge", 0.21, 0.1501, 0.876], ["Ge", 0.5203, 0.581, 0.6567], ["Si", 0.507, 0.3059, 0.6736], ["O", 0.0952, 0.3169, 0.6807], ["O", 0.8309, 0.7027, 0.6285], ["O", 0.8301, 0.0977, 0.3154], ["O", 0.3357, 0.3619, 0.2751], ["O", 0.6206, 0.4234, 0.8867], ["Si", 0.9954, 0.3401, 0.5353], ["O", 0.5921, 0.2076, 0.8295], ["Ge", 0.3509, 0.4389, 0.3977], ["Si", 0.5056, 0.7055, 0.5622], ["O", 0.0755, 0.9776, 0.8822], ["O", 0.5751, 0.0066, 0.4065], ["O", 0.5174, 0.8503, 0.5767], ["O", 0.9659, 0.1883, 0.3976], ["O", 0.5844, 0.9668, 0.6749], ["Si", 0.8679, 0.4679, 0.765], ["O", 0.9287, 0.156, 0.7532], ["O", 0.7101, 0.7835, 0.3282], ["O", 0.0586, 0.2475, 0.5563], ["Ge", 0.5051, 0.2822, 0.8537], ["O", 0.0172, 0.8546, 0.7009], ["O", 0.5733, 0.715, 0.5102], ["Si", 0.8113, 0.0386, 0.7856], ["O", 0.7261, 0.6268, 0.8215], ["Si", 0.1624, 0.6651, 0.6741], ["O", 0.6113, 0.4885, 0.2958], ["O", 0.6504, 0.9285, 0.2539], ["Ge", 0.8575, 0.7786, 0.3296], ["O", 0.5496, 0.229, 0.2876], ["O", 0.4851, 0.8281, 0.3359], ["O", 0.6826, 0.7086, 0.4289], ["Ge", 0.9118, 0.6171, 0.6072], ["O", 0.1725, 0.8908, 0.4794], ["O", 0.1889, 0.7821, 0.7137], ["O", 0.0965, 0.2141, 0.314], ["O", 0.4155, 0.091, 0.4422], ["O", 0.1871, 0.2688, 0.9074], ["Ge", 0.0362, 0.9754, 0.819], ["O", 0.5492, 0.0111, 0.4997], ["Ge", 0.1394, 0.1642, 0.5293], ["Si", 0.7146, 0.3037, 0.5678], ["O", 0.1913, 0.4116, 0.4103], ["Si", 0.7474, 0.2423, 0.8407], ["O", 0.1812, 0.9742, 0.3831], ["Si", 0.0738, 0.2817, 0.4389], ["O", 0.2856, 0.7743, 0.5272], ["O", 0.4354, 0.5564, 0.3516], ["Si", 0.4229, 0.1905, 0.5679], ["O", 0.0479, 0.9912, 0.5442], ["O", 0.9053, 0.0821, 0.2262], ["O", 0.0719, 0.6609, 0.2307], ["O", 0.4453, 0.5046, 0.4499], ["O", 0.5867, 0.4713, 0.6644], ["O", 0.0064, 0.6008, 0.6542], ["O", 0.3465, 0.4754, 0.6586], ["O", 0.1582, 0.8524, 0.296], ["O", 0.32, 0.2891, 0.3686], ["O", 0.6392, 0.1654, 0.6001], ["O", 0.3695, 0.1696, 0.89], ["O", 0.771, 0.709, 0.7323], ["O", 0.8941, 0.6975, 0.2829], ["O", 0.8519, 0.387, 0.8155], ["O", 0.4185, 0.3301, 0.8138], ["O", 0.7232, 0.4596, 0.7555], ["O", 0.8362, 0.29, 0.5427], ["O", 0.8874, 0.4351, 0.3951], ["Ge", 0.7311, 0.39, 0.4202], ["O", 0.7945, 0.9088, 0.6715], ["Si", 0.464, 0.8515, 0.3924], ["O", 0.9125, 0.3948, 0.7257], ["O", 0.5792, 0.6576, 0.6007], ["Ge", 0.4732, 0.513, 0.2951], ["O", 0.2511, 0.7118, 0.6248], ["Si", 0.5565, 0.0909, 0.4505], ["Si", 0.6387, 0.3709, 0.316], ["Si", 0.8052, 0.6808, 0.4371], ["Si", 0.9263, 0.4518, 0.3384], ["O", 0.475, 0.7444, 0.4273], ["O", 0.7502, 0.1881, 0.2374], ["Ge", 0.6557, 0.1378, 0.6604], ["Si", 0.4013, 0.3769, 0.7603], ["Si", 0.0644, 0.7831, 0.7421], ["Ge", 0.5874, 0.8013, 0.2966], ["Si", 0.5425, 0.6691, 0.4547], ["Ge", 0.0354, 0.8461, 0.5172], ["O", 0.7931, 0.4114, 0.3056], ["O", 0.8264, 0.1904, 0.662], ["O", 0.7866, 0.4532, 0.5924], ["Si", 0.2337, 0.445, 0.6995], ["O", 0.0731, 0.4927, 0.5584], ["O", 0.9946, 0.9427, 0.3243], ["O", 0.4051, 0.2779, 0.7189], ["O", 0.2505, 0.1096, 0.3005], ["Si", 0.6518, 0.8811, 0.6972], ["O", 0.9724, 0.6294, 0.7631], ["O", 0.875, 0.9532, 0.811], ["O", 0.5737, 0.2825, 0.5422], ["Si", 0.7112, 0.5854, 0.8781], ["H", 0.9886, 0.1122, 0.2435], ["H", 0.4525, 0.1786, 0.29], ["H", 0.6764, 0.1938, 0.2523], ["H", 0.0164, 0.569, 0.2204], ["H", 0.8086, 0.347, 0.9109], ["H", 0.2523, 0.3094, 0.9333], ["H", 0.9234, 0.7217, 0.9027], ["H", 0.6343, 0.7276, 0.8868]]}, "structure_after_r2scan": {"lattice_angstrom": [[11.46, 0.0, 0.0], [-5.73, 9.924, 0.0], [0.0, 0.0, 27.612]], "sites_fractional": [["Mo", 0.1978, 0.736, 0.0683], ["Se", 0.8644, 0.4025, 0.0091], ["Se", 0.8653, 0.403, 0.1292], ["Mo", 0.3646, 0.0691, 0.0685], ["Se", 0.0306, 0.7354, 0.008], ["Se", 0.0315, 0.7385, 0.1278], ["Mo", 0.1974, 0.2359, 0.0684], ["Se", 0.863, 0.9019, 0.0076], ["Se", 0.8644, 0.9013, 0.1282], ["Mo", 0.3648, 0.5697, 0.0686], ["Se", 0.03, 0.2357, 0.0085], ["Se", 0.0312, 0.2356, 0.1287], ["Mo", 0.5308, 0.902, 0.0685], ["Se", 0.1979, 0.5689, 0.0083], ["Se", 0.1986, 0.57, 0.1287], ["Mo", 0.5316, 0.4013, 0.0691], ["Se", 0.1985, 0.0701, 0.008], ["Se", 0.1968, 0.0687, 0.1283], ["Mo", 0.6974, 0.7351, 0.0683], ["Se", 0.3661, 0.403, 0.0089], ["Se", 0.3642, 0.4024, 0.1289], ["Mo", 0.8642, 0.0684, 0.0685], ["Se", 0.5311, 0.7359, 0.0082], ["Se", 0.5314, 0.7358, 0.1288], ["Mo", 0.6978, 0.235, 0.0691], ["Se", 0.3646, 0.9027, 0.0082], ["Se", 0.364, 0.902, 0.1288], ["Mo", 0.8646, 0.5695, 0.0688], ["Se", 0.5322, 0.2354, 0.0086], ["Se", 0.5308, 0.2345, 0.1293], ["Mo", 0.0306, 0.903, 0.0675], ["Se", 0.6976, 0.5674, 0.0091], ["Se", 0.698, 0.5693, 0.1292], ["Mo", 0.0318, 0.4027, 0.0688], ["Se", 0.6975, 0.069, 0.0084], ["Se", 0.6976, 0.0672, 0.1287], ["O", 0.9049, 0.7729, 0.4744], ["O", 0.6735, 0.6758, 0.9075], ["O", 0.3044, 0.2047, 0.5424], ["O", 0.3107, 0.8185, 0.4032], ["Ge", 0.2265, 0.6265, 0.5681], ["Si", 0.0346, 0.6871, 0.2808], ["Si", 0.2473, 0.2333, 0.3171], ["O", 0.0131, 0.3368, 0.4775], ["Si", 0.6864, 0.5698, 0.7656], ["O", 0.5454, 0.7127, 0.6939], ["O", 0.6102, 0.3508, 0.3736], ["Ge", 0.4271, 0.9119, 0.5447], ["Ge", 0.9392, 0.258, 0.7079], ["O", 0.0353, 0.5932, 0.3245], ["O", 0.7515, 0.5165, 0.4541], ["O", 0.3733, 0.0192, 0.568], ["Ge", 0.8522, 0.7886, 0.6809], ["O", 0.132, 0.1892, 0.467], ["O", 0.5965, 0.229, 0.6889], ["Si", 0.9661, 0.2021, 0.3407], ["O", 0.6845, 0.9264, 0.7533], ["Si", 0.1405, 0.9506, 0.3255], ["O", 0.53, 0.516, 0.7536], ["O", 0.0833, 0.8664, 0.7902], ["O", 0.196, 0.5579, 0.7051], ["O", 0.346, 0.5771, 0.56], ["O", 0.4249, 0.2242, 0.6244], ["Si", 0.7819, 0.0669, 0.2596], ["O", 0.9856, 0.3466, 0.3258], ["O", 0.8646, 0.6878, 0.3803], ["Ge", 0.2636, 0.9314, 0.4263], ["O", 0.857, 0.5966, 0.8978], ["O", 0.7583, 0.1104, 0.8222], ["O", 0.6756, 0.2335, 0.4518], ["O", 0.4959, 0.6407, 0.2613], ["O", 0.2743, 0.3963, 0.7509], ["O", 0.0097, 0.7108, 0.5582], ["O", 0.1614, 0.1392, 0.8145], ["O", 0.7849, 0.2544, 0.8988], ["Ge", 0.2075, 0.1432, 0.8772], ["Ge", 0.5176, 0.5729, 0.6578], ["Si", 0.5039, 0.2969, 0.6736], ["O", 0.0926, 0.3099, 0.6805], ["O", 0.8273, 0.6931, 0.6289], ["O", 0.8285, 0.0862, 0.3166], ["O", 0.3333, 0.348, 0.2769], ["O", 0.6064, 0.4189, 0.8891], ["Si", 0.9933, 0.3311, 0.5355], ["O", 0.5946, 0.2074, 0.8316], ["Ge", 0.3514, 0.4276, 0.3981], ["Si", 0.5036, 0.6969, 0.5623], ["O", 0.0719, 0.9714, 0.8829], ["O", 0.5717, 0.9944, 0.4057], ["O", 0.514, 0.8419, 0.5752], ["O", 0.9636, 0.1815, 0.3988], ["O", 0.5809, 0.9569, 0.6742], ["Si", 0.8659, 0.4606, 0.7645], ["O", 0.9291, 0.1495, 0.7534], ["O", 0.7055, 0.771, 0.3263], ["O", 0.054, 0.236, 0.5562], ["Ge", 0.5019, 0.2762, 0.8553], ["O", 0.0152, 0.8465, 0.7002], ["O", 0.5723, 0.7032, 0.5108], ["Si", 0.8101, 0.0338, 0.7861], ["O", 0.7193, 0.6112, 0.8217], ["Si", 0.1598, 0.6572, 0.6746], ["O", 0.6097, 0.479, 0.2947], ["O", 0.644, 0.9215, 0.2553], ["Ge", 0.8513, 0.7632, 0.3265], ["O", 0.547, 0.2177, 0.2879], ["O", 0.4787, 0.8117, 0.3366], ["O", 0.6825, 0.7015, 0.4293], ["Ge", 0.9088, 0.609, 0.6069], ["O", 0.181, 0.8933, 0.4815], ["O", 0.1871, 0.7755, 0.7137], ["O", 0.0948, 0.2022, 0.3165], ["O", 0.4123, 0.0833, 0.4378], ["O", 0.1913, 0.2681, 0.9065], ["Ge", 0.0336, 0.9689, 0.8199], ["O", 0.5382, 0.0005, 0.498], ["Ge", 0.1356, 0.154, 0.5289], ["Si", 0.7122, 0.2947, 0.5675], ["O", 0.1928, 0.4044, 0.4104], ["Si", 0.7494, 0.24, 0.8419], ["O", 0.1679, 0.9511, 0.3827], ["Si", 0.074, 0.2758, 0.4391], ["O", 0.2777, 0.7623, 0.528], ["O", 0.4372, 0.5443, 0.3523], ["Si", 0.4196, 0.1803, 0.5681], ["O", 0.0421, 0.9805, 0.5426], ["O", 0.8997, 0.0675, 0.2269], ["O", 0.0685, 0.6446, 0.2295], ["O", 0.4458, 0.4941, 0.4505], ["O", 0.5829, 0.4618, 0.6635], ["O", 0.0046, 0.594, 0.6538], ["O", 0.3437, 0.4692, 0.6592], ["O", 0.1532, 0.839, 0.2941], ["O", 0.3179, 0.2755, 0.3706], ["O", 0.6394, 0.157, 0.6], ["O", 0.3655, 0.1575, 0.8894], ["O", 0.7692, 0.7011, 0.733], ["O", 0.8894, 0.6836, 0.28], ["O", 0.8521, 0.3827, 0.8151], ["O", 0.4171, 0.3218, 0.8134], ["O", 0.7213, 0.4513, 0.7537], ["O", 0.8339, 0.2823, 0.5419], ["O", 0.8843, 0.424, 0.3948], ["Ge", 0.7279, 0.3803, 0.4192], ["O", 0.7922, 0.9002, 0.6717], ["Si", 0.4601, 0.8383, 0.3928], ["O", 0.9092, 0.3866, 0.7249], ["O", 0.5765, 0.6521, 0.6021], ["Ge", 0.4702, 0.5016, 0.2948], ["O", 0.2502, 0.7021, 0.6256], ["Si", 0.5512, 0.081, 0.4484], ["Si", 0.636, 0.3611, 0.3153], ["Si", 0.8034, 0.6698, 0.4348], ["Si", 0.924, 0.4415, 0.3379], ["O", 0.4719, 0.7331, 0.4285], ["O", 0.7543, 0.1829, 0.2396], ["Ge", 0.6524, 0.1282, 0.6604], ["Si", 0.3979, 0.3673, 0.7603], ["Si", 0.0621, 0.7764, 0.7422], ["Ge", 0.5816, 0.7897, 0.2958], ["Si", 0.5417, 0.6586, 0.4551], ["Ge", 0.0352, 0.8377, 0.5158], ["O", 0.7901, 0.4001, 0.3056], ["O", 0.8226, 0.1789, 0.6629], ["O", 0.7843, 0.4442, 0.5924], ["Si", 0.2307, 0.4372, 0.7001], ["O", 0.0705, 0.4819, 0.5601], ["O", 0.9885, 0.9279, 0.3226], ["O", 0.401, 0.2688, 0.7184], ["O", 0.2471, 0.0963, 0.3021], ["Si", 0.6503, 0.8738, 0.6975], ["O", 0.9711, 0.6217, 0.762], ["O", 0.8725, 0.9477, 0.8116], ["O", 0.5703, 0.2724, 0.5425], ["Si", 0.7142, 0.5772, 0.8791], ["H", 0.9815, 0.0861, 0.2431], ["H", 0.4498, 0.1704, 0.2871], ["H", 0.6754, 0.1846, 0.2512], ["H", 0.0052, 0.559, 0.2155], ["H", 0.8194, 0.342, 0.9134], ["H", 0.2583, 0.3122, 0.9318], ["H", 0.9255, 0.6838, 0.9091], ["H", 0.6585, 0.7367, 0.8881]]}, "definitions": "The barrier for holes is the channel's valence edge less the insulator's, and that for electrons is the insulator's conduction edge less the channel's. By our own rule, the glass's valence edge passes over one filled level for every 20 anions, which in oxides usually puts it 0.2 to 0.7 eV under the highest, and with nitrogen can put it further. Its conduction edge passes over up to as many empty levels that are spread over fewer than ten atoms.", "notes_on_the_results": {"caveats": ["The barriers rest on the dipoles of the film's faces, which the potential and the assumed amount of hydrogen set, and the standard errors leave that out. The potential feels no long-range field, and nothing keeps a film unpolarised. So a stack's barriers are for the film's middle, between faces whose own can differ by up to 1 eV in the stacks that count. An insulator that is grown on a sheet may meet it quite differently, and its screening of the sheet's gap isn't included."]}, "run_times": ["r²SCAN and HSE06 on the channel in our DFT code, 2 runs (3 to 12 atoms): 10 to 58 s each on 16 vCPUs (AMD EPYC).", "melt, quench and vibrations of the glass with PET-MAD, 6 runs (114 atoms): 1,279 to 2,424 s each on 4 vCPUs (AMD EPYC, Intel Xeon).", "r²SCAN relaxation of the glass in our DFT code, 6 runs (114 atoms): 92 to 279 s each on 16 vCPUs (AMD EPYC, Intel Xeon).", "levels of the glass in our DFT code, once with HSE06 and twice with dielectric-dependent PBE0, 6 runs (114 atoms): 265 to 495 s each on 16 vCPUs (AMD EPYC, Intel Xeon).", "melt and quench of the film with PET-MAD, 16 runs (147 atoms): 1,094 to 2,030 s each on 4 vCPUs (AMD EPYC, Intel Xeon).", "relaxation of the sheet on the film with PET-MAD and D3, 16 runs (183 atoms): 310 to 762 s each on 4 vCPUs (AMD EPYC, Intel Xeon).", "r²SCAN+rVV10 relaxation of the stack in our DFT code, 16 runs (183 atoms): 74 to 275 s each on 16 vCPUs (AMD EPYC)."]}